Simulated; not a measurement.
{"formula": "In2Te3", "space_group": "Imm2", "property": "an insulator's gap by GW with its levels iterated, and r²SCAN's screening held", "method": {"name": "evGW₀, starting from the crystal as relaxed in r²SCAN+rVV10", "program": "VASP 6.6.1; our DFT code", "as_run": ["evGW₀, by VASP on top of our DFT code's G₀W₀, on the structure that r²SCAN+rVV10 relaxed in our DFT code, without spin–orbit coupling or phonons. The levels in G are iterated, while the orbitals and the screening stay r²SCAN's."], "by_quantity": ["band gap, least direct gap: evGW₀"], "in_general": "The quasiparticle levels are put back into the Green's function until they reproduce themselves, while the orbitals and the screening stay r²SCAN's. That suits s and p semiconductors, and fails where r²SCAN's bands are poor. Spin–orbit coupling and phonons are left out. On nine simple solids it missed measured gaps, with phonons' effect removed, by 0.1 eV on average and 0.4 at worst. Our DFT code calculates the first step and VASP the further cycles. Our own scripts extrapolate the first step in plane waves and k-points, add the cycles' change, and interpolate onto denser bands.", "caveats": ["The real crystal is zinc blende with a third of its In sites empty, at random or in a large superstructure. This is a small ordered model of it, in Imm2."]}, "notes": ["evGW₀, by VASP on top of our DFT code's G₀W₀, on the structure that r²SCAN+rVV10 relaxed in our DFT code, without spin–orbit coupling or phonons. The levels in G are iterated, while the orbitals and the screening stay r²SCAN's.", "Spin–orbit coupling on In and Te can narrow the gap by tenths of an eV or more where their p or d states form a band edge, above all a degenerate one."], "structure": {"cell": {"a": 4.377, "b": 13.18, "c": 6.246}, "sites": [["In", "4d", 0, 0.16, 0], ["Te", "2a", 0, 0, 0.2784], ["Te", "4d", 0, 0.3502, 0.2086]], "relaxed_in": "r²SCAN+rVV10", "starting_structure": "a calculated one from the Materials Project"}, "values": {"band_gap_by_evGW₀_in_eV": 1.23, "least_direct_gap_by_evGW₀_in_eV": 1.27}, "notes_on_the_results": {"notes": ["Band gap by evGW₀: 1.23 eV, indirect, from the zone-boundary point k = (0, 1, 0) to Γ. The least direct gap is 1.27 eV, at Γ. Other k-points, in another valley or along a flat band, lie so near an edge in energy that whether the gap is direct is too close to tell. Here k is in the reciprocal axes of the conventional cell.", "Between the two edge states r²SCAN gives a gap of 0.58 eV, one step of GW from it gives 1.13 and evGW₀ gives 1.23.", "One step keeps only the share Z of the correction, 0.74 at the top and 0.78 at the bottom, and iterating the levels restores part of the rest.", "Convergence: the first step is our DFT code's, extrapolated in its k-mesh and basis, with a remainder that is fitted to higher cutoffs in small cells. What the cycles add to it is VASP's, on 16 k-points with the screening cut off at 100 eV. The numerical error is about ±0.08 eV, its largest part from the first step's extrapolations."], "on_the_method": {"caveats": ["The numerical error is about ±0.08 eV, its largest part from the first step's extrapolations."], "uncertainty_of_the_calculation": {"band gap": "0.08 eV"}}}, "run_times": {"this_calculation": ["Our DFT code, G₀W₀@r²SCAN quasiparticle energies with their ground state, 5 runs (5 atoms): from 51 s (4 k-points, 446 bands, 100 eV screening cutoff) to 16 min (4 k-points, 1,760 bands, 260 eV screening cutoff) on 4 vCPUs (Intel Xeon), summing to 27 min.", "Our DFT code, G₀W₀@r²SCAN quasiparticle energies with their ground state (5 atoms, 72 k-points, 446 bands, 100 eV screening cutoff): 12 min on 16 vCPUs (Intel Xeon).", "Our DFT code, r²SCAN+rVV10 single point with band energies (5 atoms, 135 k-points, bands at 21 k-points): 24 s on 4 vCPUs (Intel Xeon)."]}}